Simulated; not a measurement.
{"formula": "CaAl2O4", "space_group": "P2_1/m", "property": "point defect", "of": {"defect": "La on Ca's site"}, "method": {"name": "HSE06 supercell at one k-point, with the atoms held where r²SCAN left them after a search in PBEsol, and corrected for its size", "program": "VASP 6.6.1, with our DFT code for the band gap and the permittivities, and pydefect 0.10.1 for the correction", "known_error": "Twenty donors' levels were 0.13 eV from measured ones on average, but the eight deeper than 0.1 eV were 0.3 off and the worst 1.2."}, "notes": ["Charges from +1 to −3 were calculated, in a supercell of 112 atoms whose images lie 11.0 Å apart. There, at one mean-value k-point, away from Γ, VASP relaxed 17 defect structures with PBEsol, and then, with r²SCAN, the best at each charge that the defect held. A relaxation stops, often at its first step in the second functional, once it is predicted to gain under 4 meV more in the first or 8 meV in the second, and that gain is counted. One that runs out of steps may have up to 50 meV left. The size correction (after Kumagai and Oba) uses a static permittivity of 8.9 to 10.4 by axis.", "The remaining notes are on the crystal's structure and ground state.", "The gap in r²SCAN is typically 20 to 30% too narrow, by our tests."], "caution": "Some of these results are doubtful; see the notes after them.", "values": {"host_band_gap_eV": 6.88, "stable_charges": null, "transition_levels": [{"charges": "+1/0", "above_valence_band_eV": null, "below_conduction_band_eV": null}, {"charges": "0/-1", "above_valence_band_eV": null, "below_conduction_band_eV": null}, {"charges": "-1/-2", "above_valence_band_eV": null, "below_conduction_band_eV": null}]}, "structure": {"cell": {"a": 5.559, "b": 3.762, "c": 7.052, "beta": 101.4}, "sites": [["Ca", "2e", 0.2312, 0.25, 0.4282], ["Al", "2e", 0.3464, 0.25, 0.8712], ["Al", "2e", 0.8442, 0.25, 0.8877], ["O", "2e", 0.0424, 0.25, 0.6969], ["O", "2e", 0.1433, 0.25, 0.0746], ["O", "2e", 0.5568, 0.25, 0.6934], ["O", "2e", 0.6421, 0.25, 0.0715]], "relaxed_in": "r²SCAN", "starting_structure": "a calculated one from the Materials Project"}, "ground_state": {"method": "r²SCAN", "program": "our DFT code", "energy_above_hull_meV_per_atom": 0, "magnetic_order": "none"}, "notes_on_the_results": {"notes": ["VASP then ran HSE06 on four of the defect's structures and on the perfect cell, with the atoms held. Those are the states that were stable in r²SCAN or might become so, and the hybrid hasn't tested any other charge. The valence-band top is the perfect cell's highest level, moved by r²SCAN's step from its k-point to the true top, and the gap of 6.9 eV is HSE06's by our DFT code.", "The study in r²SCAN has these doubts. At a charge of 0 the electron settles on La, whose empty 4f levels r²SCAN puts too low, so that charge's energy and levels aren't settled. At a charge of −1 the electron settles on La, whose empty 4f levels r²SCAN puts too low, so that charge's energy and levels aren't settled. Whether a charge more negative than 0 is stable isn't known, since that turns on an energy that this method can't give. The hybrid ran only on its structures, so a level beside a charge of 0 and −1 isn't settled here either.", "As the Fermi level rises through the gap, the defect's charge seems to go from +1 to 0, then −1, then −2. (+1/0) isn't settled, and came out 5.84 eV above the valence-band top and 1.04 eV below the conduction-band bottom. (0/−1) isn't settled, and came out 6.50 eV above the valence-band top and 0.38 eV below the conduction-band bottom. (−1/−2) isn't settled, and came out 6.78 eV above the valence-band top and 0.10 eV below the conduction-band bottom.", "Counting from the valence-band top, the study from r²SCAN's energies, in the same gap, has (+1/0) at 5.76 eV; (0/−1) at 6.41 eV; (−1/−2) at 6.67 eV. Not all of that study's levels are settled.", "At a charge of +1, it has 7 O at 2.35 to 2.49 Å, where Ca had 7 O at 2.33 to 2.47 Å. At a charge of 0, with one unpaired electron and 59% of the atoms' spin on one La, it has 7 O at 2.37 to 2.58 Å, where Ca had 7 O at 2.33 to 2.47 Å. At a charge of −1, with two unpaired electrons and 55% of the atoms' spin on one La, it has 7 O at 2.46 to 2.57 Å and 2 Al at 2.95 Å, where Ca had 7 O at 2.33 to 2.47 Å and 2 Al at 2.88 Å. At a charge of −2, with one unpaired electron and 62% of the atoms' spin on one La and two Ca, it has 7 O at 2.46 to 2.61 Å and 2 Al at 2.98 Å, where Ca had 7 O at 2.33 to 2.47 Å and 2 Al at 2.88 Å.", "Where La has a partly filled d or f shell, its levels are less sure, since its structures and spins are r²SCAN's, and a hybrid too can misplace such a shell. That near the conduction-band bottom, and at so high a charge, (−1/−2) may not lie in the gap at all, given the error of the correction for the cell's size.", "Each charge's spin was chosen in PBEsol, at a k-point that splits degenerate levels, so a higher one may be the true one. This La has its usual valence at a charge of +1, so at −2 the last electrons may be trapped on the host's atoms beside it. Only the nearest neighbours are listed, so longer bonds may be left out.", "HSE06 often makes so wide a gap too narrow, by a few tenths of an eV or, in the widest, by over 2 eV, so levels may lie further from one edge or both than is given, and one just inside the true gap may be missed."]}, "run_times": {"this_property": ["Our DFT code, r²SCAN single point (14 atoms, 60 k-points): 4 s on 4 vCPUs (AMD EPYC).", "Our DFT code, HSE06 single point with band energies (14 atoms, 36 k-points, bands at 4 k-points): 27 s on 16 vCPUs (AMD EPYC).", "Our DFT code, r²SCAN single point with band energies (14 atoms, 128 k-points, bands at 4 k-points): 10 s on 4 vCPUs (AMD EPYC).", "Our DFT code, r²SCAN DFPT Γ-point phonons, permittivity and Born charges with their ground state (14 atoms, 60 k-points, further k-points of its own for the field's response): 17 s on 16 vCPUs (AMD EPYC).", "pydefect, finite-size charge corrections, 22 runs: 1 to 3 s each on 4 vCPUs (AMD EPYC), summing to 47 s.", "Its runs, timed or not, include those on the perfect crystal, and the semilocal search for the defect's structures."]}}